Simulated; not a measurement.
{"formula": "LaRu2", "space_group": "Fd-3m", "property": "relaxed structure and ground state", "method": {"name": "AM05", "program": "VASP 6.6.1", "in_general": "The crystal is relaxed with density functional theory in VASP, a plane-wave PAW code, using AM05, a GGA functional, with spin. DFT starts from a learned potential's guess (PET-MAD or PET-OMat) where that lies near the starting structure, and from the starting structure too where the guess goes far. A few collinear magnetic orders are tried wherever a moment survives, and the relaxation keeps the starting symmetry unless such an order lowers it. All this is at 0 K, for perfectly ordered crystals, without zero-point energy, spin–orbit coupling, a Hubbard U or long-range dispersion forces. VASP gives the energies, forces and stresses, and our own optimiser moves the atoms and the cell, with the stress corrected for the finite cutoff."}, "values": {"volume_Å3_per_atom": 18.21, "density_g_per_cm3": 10.37, "formation_energy_eV_per_atom": -0.035, "band_gap_eV": 0.0, "magnetic_order": "none"}, "structure": {"origin_choice": 2, "cell": {"a": 7.589}, "sites": [["La", "8a", 0.125, 0.125, 0.125], ["Ru", "16d", 0.5, 0.5, 0.5]], "relaxed_in": "AM05", "starting_structure": "a measured one from the Crystallography Open Database", "before_relaxation": {"space_group": "Fd-3m", "origin_choice": 2, "cell": {"a": 7.71}, "sites": [["La", "8a", 0.125, 0.125, 0.125], ["Ru", "16d", 0.5, 0.5, 0.5]]}}, "measured": ["Measured at an unlisted temperature: a = 7.710 Å (Dewees et al., Journal of the Less-Common Metals 86, L9, 1982; COD 1523459). The relaxed volume is 4.6% smaller."], "notes_on_the_results": {"notes": ["Relaxed LaRu₂: space group Fd-3m, 6 atoms in the primitive cell, 18.21 Å³ per atom, 10.37 g/cm³", "Neighbours: La has 12 Ru at 3.15 Å and 4 La at 3.29 Å. Ru has 6 Ru at 2.68 Å and 6 La at 3.15 Å [icosahedron].", "Formation energy: −0.035 eV per atom, from double hcp La (space group P6_3/mmc) and hcp Ru (space group P6_3/mmc).", "Magnetism: no moments. No lower state came from starting with parallel or opposed spins.", "Band gap (AM05): none, so it is a metal. The density of states at the Fermi level, averaged over about 0.1 eV, is 1.32 per eV per atom."]}, "run_times": {"this_calculation": ["VASP, AM05 single point, 9 runs (6 atoms): from 19 s (4×4×4 k-mesh, spin-polarised, light settings) to 57 s (6×6×6 k-mesh, spin-polarised, light settings) on 16 vCPUs, summing to 6.8 min.", "The learned potential PET-OMat, finite-difference Hessian to precondition DFT's relaxation (6 atoms): 6 s on 4 vCPUs (AMD EPYC).", "VASP, AM05 relaxation (6 atoms, 6×6×6 k-mesh, 3 steps): 82 s on 16 vCPUs (AMD EPYC).", "VASP, AM05 single point with band energies (6 atoms, 432 k-points, bands at 45 k-points): 66 s on 16 vCPUs (AMD EPYC).", "Together these used 2.5 vCPU-hours."]}}